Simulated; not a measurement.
{"formula": "Y4PdIn3", "space_group": "P4/mmm", "property": "optical response and colour of a metal", "method": {"name": "r²SCAN", "program": "dft", "known_error": "In our tests on 21 metals, its reflectance near 633 nm missed the measured one by 4 percentage points in the median, but by 19 to 28 in copper, TiN and AuAl₂, and in an earlier test by 38 in VN."}, "notes": ["The spectrum is that of independent particles, without local fields or spin–orbit coupling. The free electrons' damping isn't calculated, but taken as 0.1 eV. The transitions between bands are smeared by 0.1 eV, and their lifetimes, which would smooth peaks and dips, are left out.", "A reflectance is a flat surface's at normal incidence, and the colour is that of its mirror reflection in daylight. They and ε are means over polarisations. The film is free-standing and has that mean ε, and the sunlight is AM1.5G. The sphere is far smaller than the wavelength, and a value for a range is a mean over photon energy. The dip is the lowest clear local minimum from 390 to 750 nm, and its place is only rough.", "These are the figures of the magnetic order that is given, and can change much with that order. The plasma energy and colour can be far off if the moments are false.", "The lowest plasmon is taken as the first energy at which ε₁ rises through zero with an ε₂ under 2, or under 5 if that zero is sharp. The strongest peak of energy loss can lie far higher. Over 8 eV ε₁ often grazes zero, so the plasmon can be many eV wide, and another zero could have counted. Its energy hasn't been tested against measurement."], "caution": "The crystal's structure or ground state is in some doubt; see the notes after the results.", "values": {"unscreened_plasma_energy_of_free_electrons_eV": 3.7, "least_unscreened_plasma_energy_over_polarisations_eV": 2.83, "polarisation_of_plasmon_and_onset": "across c", "lowest_plasmon_eV": 12.02, "interband_onset_eV": null, "reflectance_percent": {"450 nm": 56, "550 nm": 53, "633 nm": 51, "650 nm": 51}, "permittivity_at_633_nm": {"ε1": 1.5, "ε2": 18}, "dip_in_reflectance": {"wavelength_nm": 630, "reflectance_percent": 51}, "interband_ε2": {"0.5 eV": 37, "0.75 eV": 41, "1 eV": 34, "1.25 eV": 25, "1.5 eV": 21, "2 eV": 18, "3 eV": 11, "5 eV": 8.0}, "colour_CIELAB": {"L*": 78, "a*": -2, "b*": -2, "C*": 3}, "sunlight_absorbed_by_an_opaque_piece_percent": 43, "daylight_through_a_10_nm_film_percent": 24, "width_of_hyperbolic_range_eV": 0.0, "absorption_of_a_small_sphere_in_water_um2_per_um3": {"400 to 700 nm": 17, "700 to 1350 nm": 6.1}, "mean_interband_ε2_from_800_to_2500_nm": 32}, "structure": {"cell": {"a": 3.528, "c": 16.231}, "sites": [["Y", "2g", 0, 0, 0.1055], ["Y", "2g", 0, 0, 0.368], ["Pd", "1c", 0.5, 0.5, 0], ["In", "1d", 0.5, 0.5, 0.5], ["In", "2h", 0.5, 0.5, 0.2378]], "relaxed_in": "r²SCAN", "starting_structure": "a calculated one from the Alexandria database"}, "ground_state": {"method": "r²SCAN", "program": "dft", "energy_above_hull_meV_per_atom": 51, "magnetic_order": "antiferromagnetic", "kind_of_order_is_decided_in_this_method": false}, "notes_on_the_results": {"notes": ["The free electrons' plasma energy is 3.70 eV (4.1 across c and 2.8 along c). The plasmon is given for light polarised across c, where the crystal conducts best. That polarisation's ε₁ first rises through zero at 0.70 eV, but with an ε₂ of 41 that is too damped to count as a plasmon. The lowest zero that is sharp, or has little loss, is the plasmon at 12.02 eV.", "For light polarised across c, the ε₂ of the transitions between bands is already over 1 at 0.3 eV, the lowest energy that is looked at, so no onset is given. A clear window, in which it stays under 1 just above the plasmon, is looked for only where the plasmon lies under 5 eV.", "At 633 nm, depending on the polarisation, it reflects 50% across c and 53% along c, a contrast of 3 points.", "The absorption of a small sphere of it in water has no strong, clear peak between 0.5 and 5 eV, but rises to 63 μm² per μm³ by 5 eV. The sphere's plasmon needs ε₁ near −3.5 and a small ε₂.", "From 3.76 eV to 4.74 eV, ε₁ is negative for one polarisation and positive for another, and that is the widest of several such stretches. But to count as hyperbolic it has to be larger in size than ε₂ in both, and no such range is 0.05 eV wide. Within that stretch it comes nearest at 4.17 eV, where ε is −1.3 + 8.3i across c and 1.1 + 7.0i along c.", "The remaining notes are on the crystal's structure and ground state.", "The magnetic order is undecided, since the lowest states are too close to rank with confidence. Only some starts reach its moments, and DFT often gives such a metal moments that the real one lacks, so this one's may not be real."]}, "run_times": {"this_property": ["r²SCAN single point with independent-particle optics (8 atoms, 484 k-points, 242-point k-mesh for the optics, 135 bands, k·p interpolation between the k-points, spin-polarised): 4.6 min on 4 vCPUs (AMD EPYC)."]}}